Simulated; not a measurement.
{"material": "amorphous Hf₇₇Nb₂₃ oxide", "family": "amorphous high-κ oxides", "design": {"base": "Hf", "second": "Nb", "second_percent": 23, "third": null, "third_percent": 0, "fourth": null, "fourth_percent": 0, "nitrogen": 0}, "nominal_atomic_percent": {"Hf": 24.72, "Nb": 7.38, "O": 67.9}, "method": "One cell of this glass, which learned potentials quenched from the melt and DFT then relaxed. One cell's values scatter about the glass's. Springs kept the hot anions from pairing. So fast a quench leaves more disorder than a real glass has, and the composition may really crystallise or unmix. VASP then calculated the cells in r²SCAN+rVV10 at one k-point, without spin. A cell counts as relaxed if no force is over 0.15 eV/Å. A learned potential proposes how the ions follow a strain or a field, and directions in which it slides are pinned. That can leave one cell's modulus a fifth too high. The moduli are Voigt's averages, an upper bound. Neighbours are counted within 1.32 times the cation's usual distance to its three nearest anions, and their means are over the cations. The mean bond length averages each kind of bond's median. The formation energy is from the elements' crystals and molecules, whose runs had their own cutoff and k-meshes, with no correction. The electrons' responses are plain r²SCAN's. The spectrum is of independent electrons on a finer mesh, with the empty bands raised by HSE06's shift. Tauc's line is fitted where α is 30,000 to 200,000 per cm, and no gap is given where it ends well below the cells' lowest transitions. The index is at 633 nm, from ε∞ in a finite field, with that spectrum's dispersion.", "check_against_measurements": {"summary": "Against measurements on dense films and bulk glasses of oxides and oxynitrides, this method's mean error, and its root-mean-square error in a change, were: density 1% low and 5% (45 cases); Young's modulus 18% low and 21% (29 cases); index 1% high and 3% (34 cases); dielectric constant κ 3% low and 37% (76 cases); Tauc gap 13% low and 23% (31 cases, and 1 with no value). Over amorphous materials of all sorts, they were 1% high and 2% for 50 bond lengths, and 1% high and 13% for 53 coordination numbers. No formation energy or thermal conductivity was compared.", "properties": {"density": {"bar": "met", "least_change_taken_as_resolved": "12%"}, "Young's modulus": {"bar": "missed, with an error in a change of 21% (23% among films), against a bar of 11% and 64% for predicting no change", "least_change_taken_as_resolved": "26%"}, "refractive index": {"bar": "missed, with an error in a change of 4.1% among films, against a bar of 3.5% and 19% for predicting no change", "least_change_taken_as_resolved": "7%"}, "dielectric constant κ": {"bar": "missed, with an error in a change of 37% (45% among films), against a bar of 15% and 90% for predicting no change", "least_change_taken_as_resolved": "57%"}, "Tauc gap": {"bar": "missed, with an error in a change of 23%, against a bar of 9% and 39% for predicting no change", "least_change_taken_as_resolved": "26%"}, "mean bond length": {"bar": "missed, with an error in a change of 2.7% among films, against a bar of 2% and 22% for predicting no change", "least_change_taken_as_resolved": "4%"}, "mean coordination number": {"bar": "missed, with an error in a change of 13% (15% among films), against a bar of 10% and 69% for predicting no change", "least_change_taken_as_resolved": "17%"}}}, "atoms_in_the_cell": {"Hf": 25, "Nb": 8, "O": 70}, "density_g_per_cm3": 8.084, "youngs_modulus_gpa": 139.638, "mean_coordination": 6.364, "mean_bond_length_angstrom": 2.081, "formation_energy_ev_per_atom": -3.482, "static_dielectric_constant": 19.004, "refractive_index": 2.129, "tauc_gap_ev": 4.565, "bulk_modulus_gpa": 118.402, "shear_modulus_gpa": 53.565, "electronic_dielectric_constant": 4.371, "hse06_gap_between_levels_at_gamma_ev": 4.43, "failures": [], "structure_from_the_learned_potential": {"cubic_cell_side_angstrom": 11.002, "positions_angstrom": {"Hf": [[5.073, 6.937, 6.099], [9.489, 3.087, 5.13], [4.536, 8.98, 0.825], [1.402, 5.183, 5.833], [6.256, 9.273, 8.112], [0.521, 4.737, 8.821], [0.062, 8.52, 2.319], [8.443, 6.106, 7.609], [0.431, 4.696, 2.668], [7.006, 0.848, 5.342], [6.48, 6.026, 2.805], [7.787, 8.708, 10.892], [8.292, 2.956, 8.431], [7.814, 9.536, 3.027], [6.041, 6.374, 9.364], [8.117, 2.438, 2.235], [9.104, 10.861, 7.984], [10.537, 10.485, 5.069], [0.679, 1.474, 2.666], [2.646, 9.534, 4.232], [2.903, 1.047, 10.934], [0.278, 8.205, 7.276], [2.916, 6.936, 9.257], [10.412, 2.171, 10.904], [3.412, 6.582, 3.067]], "Nb": [[1.352, 1.631, 7.86], [3.32, 2.469, 4.862], [4.835, 1.484, 7.931], [9.393, 6.691, 4.464], [3.432, 4.795, 0.479], [4.738, 0.684, 2.612], [8.48, 4.882, 0.196], [0.998, 9.747, 10.205]], "O": [[5.213, 5.902, 4.333], [0.149, 6.95, 5.722], [7.557, 4.892, 9.333], [10.06, 5.256, 0.934], [2.094, 5.507, 1.645], [6.514, 1.342, 2.094], [4.66, 5.158, 1.864], [10.486, 9.638, 9.021], [3.385, 3.028, 0.483], [1.964, 5.53, 3.992], [9.727, 1.216, 1.682], [9.817, 4.016, 9.657], [9.763, 9.431, 6.649], [4.829, 10.676, 8.307], [4.663, 0.334, 0.674], [1.885, 0.269, 8.992], [10.634, 6.627, 2.869], [3.306, 0.451, 4.437], [10.999, 0.669, 7.059], [2.568, 1.063, 1.958], [8.617, 1.728, 6.714], [3.243, 4.11, 5.763], [6.632, 9.49, 1.311], [2.032, 8.128, 2.817], [0.733, 3.621, 7.093], [6.069, 8.527, 6.254], [7.418, 6.606, 0.269], [7.653, 7.647, 8.766], [10.705, 1.464, 4.601], [9.795, 8.738, 3.972], [0.966, 2.694, 9.486], [10.631, 4.793, 4.811], [4.463, 5.281, 9.842], [1.856, 6.095, 7.592], [0.47, 8.427, 0.365], [4.567, 2.471, 3.469], [6.086, 10.718, 3.918], [7.741, 2.493, 4.331], [8.165, 5.353, 4.096], [3.468, 7.365, 0.109], [9.424, 1.437, 9.219], [7.255, 10.68, 7.019], [2.829, 9.888, 10.894], [9.854, 3.347, 3.076], [0.645, 3.058, 1.294], [3.674, 2.097, 9.192], [1.73, 8.481, 8.756], [1.252, 9.451, 5.792], [0.72, 10.361, 3.28], [7.399, 4.43, 1.774], [5.109, 7.541, 2.225], [5.284, 1.79, 6.038], [8.582, 10.856, 4.398], [1.728, 2.885, 3.847], [4.538, 7.436, 8.129], [10.337, 6.465, 8.335], [0.685, 0.467, 0.164], [7.63, 7.614, 3.408], [3.543, 7.812, 4.93], [2.861, 1.638, 6.739], [4.0, 9.848, 2.637], [1.889, 5.337, 10.083], [5.774, 8.445, 10.145], [6.329, 5.841, 7.35], [8.527, 7.203, 6.044], [8.42, 2.876, 0.209], [7.798, 10.093, 9.42], [6.437, 2.245, 8.557], [8.855, 4.223, 6.923], [9.134, 9.108, 1.427]]}}, "structure_relaxed_by_dft": {"cubic_cell_side_angstrom": 10.912, "positions_angstrom": {"Hf": [[4.978, 6.827, 6.068], [9.345, 3.135, 5.078], [4.53, 8.895, 0.829], [1.413, 5.134, 5.784], [6.136, 9.191, 8.041], [0.515, 4.699, 8.755], [0.06, 8.473, 2.297], [8.338, 6.074, 7.554], [0.464, 4.663, 2.635], [6.924, 0.85, 5.274], [6.455, 5.932, 2.813], [7.753, 8.664, 10.784], [8.195, 2.94, 8.388], [7.727, 9.445, 3.017], [5.964, 6.329, 9.347], [8.056, 2.385, 2.213], [8.966, 10.786, 7.908], [10.452, 10.451, 5.031], [0.684, 1.482, 2.661], [2.626, 9.46, 4.205], [2.882, 1.014, 10.816], [0.225, 8.173, 7.211], [2.864, 6.893, 9.18], [10.324, 2.143, 10.819], [3.408, 6.526, 3.009]], "Nb": [[1.341, 1.623, 7.794], [3.349, 2.481, 4.822], [4.76, 1.487, 7.845], [9.351, 6.626, 4.438], [3.446, 4.733, 0.438], [4.679, 0.679, 2.567], [8.425, 4.846, 0.198], [0.96, 9.649, 10.128]], "O": [[5.158, 5.809, 4.307], [0.182, 6.9, 5.667], [7.483, 4.85, 9.274], [10.015, 5.228, 0.915], [2.119, 5.44, 1.625], [6.47, 1.258, 2.059], [4.693, 5.117, 1.8], [10.326, 9.53, 8.967], [3.425, 2.957, 0.468], [1.972, 5.503, 3.957], [9.667, 1.187, 1.678], [9.728, 3.99, 9.6], [9.638, 9.392, 6.576], [4.704, 10.593, 8.233], [4.635, 0.296, 0.616], [1.845, 0.229, 8.92], [10.567, 6.583, 2.837], [3.3, 0.471, 4.397], [10.89, 0.674, 6.99], [2.583, 1.059, 1.933], [8.503, 1.723, 6.651], [3.28, 4.116, 5.752], [6.585, 9.419, 1.3], [2.024, 8.066, 2.779], [0.728, 3.577, 7.031], [6.016, 8.398, 6.189], [7.345, 6.563, 0.282], [7.585, 7.6, 8.722], [10.604, 1.512, 4.563], [9.729, 8.683, 3.956], [0.95, 2.668, 9.419], [10.572, 4.768, 4.748], [4.403, 5.162, 9.669], [1.886, 6.017, 7.548], [0.466, 8.277, 0.341], [4.567, 2.486, 3.407], [6.015, 10.582, 3.9], [7.624, 2.497, 4.271], [8.107, 5.233, 4.18], [3.536, 7.208, 0.126], [9.35, 1.434, 9.134], [7.125, 10.599, 6.94], [2.791, 9.739, 10.815], [9.767, 3.339, 3.019], [0.67, 3.031, 1.268], [3.547, 2.11, 9.057], [1.689, 8.425, 8.657], [1.235, 9.39, 5.766], [0.742, 10.302, 3.26], [7.371, 4.369, 1.783], [5.119, 7.496, 2.266], [5.23, 1.835, 5.969], [8.514, 10.812, 4.326], [1.736, 2.898, 3.823], [4.508, 7.426, 8.099], [10.253, 6.414, 8.273], [0.673, 0.441, 0.188], [7.656, 7.487, 3.342], [3.492, 7.739, 4.908], [2.837, 1.621, 6.657], [3.962, 9.76, 2.617], [1.857, 5.305, 10.035], [5.733, 8.403, 10.07], [6.257, 5.774, 7.32], [8.521, 7.191, 6.014], [8.33, 2.832, 0.191], [7.667, 10.058, 9.336], [6.35, 2.221, 8.526], [8.8, 4.204, 6.892], [9.077, 9.073, 1.415]]}}, "run_times": ["melt and quench on the learned potential PET-MAD-S 1.6 (with VASP's single points, to correct its pressure), 6 runs (96 to 103 atoms): 5,069 to 9,821 s each on 4 vCPUs (AMD EPYC).", "r²SCAN+rVV10 relaxation in VASP, 6 runs (96 to 103 atoms): 296 to 638 s each on 16 vCPUs (AMD EPYC, Intel Xeon).", "r²SCAN response to a field in VASP, 4 runs (96 to 103 atoms): 1,097 to 3,653 s each on 16 vCPUs (AMD EPYC, Intel Xeon).", "r²SCAN+rVV10 force constants in VASP, 4 runs (96 to 103 atoms): 542 to 704 s each on 16 vCPUs (AMD EPYC, Intel Xeon).", "r²SCAN+rVV10 elastic constants in VASP, 6 runs (96 to 103 atoms): 696 to 3,029 s each on 16 vCPUs (AMD EPYC, Intel Xeon).", "HSE06 levels in VASP, 4 runs (96 to 103 atoms): 191 to 381 s each on 16 vCPUs (AMD EPYC, Intel Xeon).", "r²SCAN optical spectrum in VASP, 4 runs (96 to 103 atoms): 609 to 1,246 s each on 16 vCPUs (AMD EPYC, Intel Xeon)."]}